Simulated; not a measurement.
{"formula": "ZrNb2Ru", "space_group": "Immm", "property": "electric field gradients and quadrupole couplings", "method": {"name": "r²SCAN", "program": "dft", "known_error": "In our tests on 74 crystals, 83 quadrupole couplings of various elements lay typically 10% from the measured ones, and within 25% four times in five, though small ones can be far off."}, "notes": ["The gradients are for atoms at rest. Vzz is the tensor's principal value of largest size. A coupling is the size of eQVzz/h, for the isotope's tabulated quadrupole moment Q (Stone, IAEA, INDC(NDS)-0833, 2021)."], "caution": "Some of these results are doubtful; see the notes after them.", "values": {"sites": {"Zr": {"Vzz_1e21_V_per_m2": -3.81, "asymmetry": 0.88, "isotope": "91Zr", "quadrupole_coupling_size_MHz": 16.2, "highest_NQR_line_MHz": 4.38}, "Nb": {"Vzz_1e21_V_per_m2": -3.29, "asymmetry": 0.06, "Vzz_axis": "along a", "isotope": "93Nb", "quadrupole_coupling_size_MHz": 25.5, "highest_NQR_line_MHz": 4.24}, "Ru": {"Vzz_1e21_V_per_m2": -4.87, "asymmetry": 0.73, "isotope": "101Ru", "quadrupole_coupling_size_MHz": 54.1, "highest_NQR_line_MHz": 15.0}}}, "structure": {"cell": {"a": 3.257, "b": 4.51, "c": 9.679}, "sites": [["Zr", "2a", 0, 0, 0], ["Nb", "4j", 0.5, 0, 0.2612], ["Ru", "2c", 0.5, 0.5, 0]], "relaxed_in": "r²SCAN", "starting_structure": "a calculated one from the Alexandria database"}, "ground_state": {"method": "r²SCAN", "program": "dft", "energy_above_hull_meV_per_atom": 56, "magnetic_order": "none"}, "notes_on_the_results": {"notes": ["By Löwdin's projections, Nb's d orbitals hold 4.33 electrons, and dxy + dx²−y² − (dxz + dyz)/2 − dz² is −0.01, with z along the axis of Vzz. These counts move charge from anions to cations, so they compare only between sites with like neighbours, and to about 0.03 electron. A positive imbalance makes Vzz more positive, but uneven p orbitals, which aren't counted, often outweigh it.", "At Zr and Ru, a coarser mesh of k-points may change the gradient by up to a quarter, or by 0.04 × 10²¹ V/m² where it is small.", "Where the asymmetry is near 1, Vzz's sign and axis say little."]}, "run_times": {"this_property": ["r²SCAN single point with electric field gradients, 2 runs (4 atoms): 13 s (6,000 k-points) and 26 s (14,580 k-points) on 16 vCPUs (AMD EPYC).", "r²SCAN single point (4 atoms, 3,000 k-points): 32 s on 4 vCPUs (AMD EPYC).", "Together these used 13 vCPU-minutes."]}}